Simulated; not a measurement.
{"material": "amorphous SiO₂/largely crystalline HfO₂ with an oxide layer of 75% Sc and 25% Bi", "family": "dipole layers between amorphous silica and largely crystalline hafnia", "design": {"dopant": "Bi", "codopant": "Sc", "share": 75}, "added_cations_1e14_per_cm2": {"Bi": 1.81, "Sc": 5.44}, "method": "Learned potentials made this structure. NEP89 quenched the two films, and PET-MAD relaxed them, and then, with every mass set to 25 u, melted the middle of the stack at 5000 K, held it at 3200 K for 4.5 ps, cooled it to 1400 K in 9 ps and then to 100 K, and relaxed it. r²SCAN at 500 eV (PAW, Γ point, dipole correction) then relaxed it for up to 12 steps, towards 0.12 eV/Å. Atoms tagged 0 stayed where the potentials put them, and those tagged 2 moved as one body. The undoped stacks' and crystalline oxides' values were calculated beforehand in the DFT code, with the same PAW files. A threshold shift is the vacuum step of a blank, which is the same stack with a layer of HfO₂, less this stack's.", "check_against_measurements": "This method missed its check: for six elements, differences between mean shifts were 0.32 V off, where 0.25 was allowed and predicting no change gives 0.44. That supports a large change's direction, and not its size. The other quantities are unchecked. No measured shift was compared for Bi. Measured with Sc alone, in other stacks: −0.05 V for a whole film of its oxide, with fixed charge taken out (Adachi et al., ECS Transactions 11(4), 157, 2007).", "limits": "There is no silicon channel, gate metal or fixed charge, and the layer was put at the interface by hand. The potentials have no explicit long-range electrostatics. PET-MAD's energies favour large dipoles more than r²SCAN's do, so it probably exaggerates differences between layers. The slab's free faces can set its gap. The melt's height is fixed by an assumed volume for each oxide, which the added thickness mostly repeats.", "note": "This is one small glass. Its step scatters from glass to glass by 0.6 to 1.2 V, depending on the layer, so only the mean of many is a prediction. A state's shares are as the DFT code divides it among the atoms, and another division would give other shares.", "zero_of_the_shifts": "The blank only adds HfO₂ to HfO₂, which should shift nothing, yet its vacuum step lies 0.26 ± 0.05 V from that of the stack with no layer, for an unknown cause. So the zero of these shifts is unsure by about that much, and those from the blank were mostly more negative than the measured ones.", "threshold_shift_of_all_cells_V": {"mean": -0.292, "standard_error": 0.066, "cells": 126, "mean_from_the_stack_with_no_layer": -0.022}, "r2SCAN": {"vacuum_step_hafnia_less_silica_eV": 0.151, "slab_gap_eV": 2.364, "highest_filled_state_shares": {"Si": 0.0, "O": 0.95, "Hf": 0.05, "Sc": 0.0, "Bi": 0.0}, "lowest_empty_state_shares": {"Si": 0.03, "O": 0.41, "Hf": 0.0, "Sc": 0.07, "Bi": 0.48}, "threshold_shift_V": -2.553, "largest_force_left_eV_per_angstrom": 0.094, "dopants": {"Bi": {"effective_coordination_number": 3.39, "oxygen_bond_angstrom": 2.193, "share_of_its_oxygens_on_Si": 0.62, "share_of_its_oxygens_on_Hf": 0.5}, "Sc": {"effective_coordination_number": 4.94, "oxygen_bond_angstrom": 2.093, "share_of_its_oxygens_on_Si": 0.42, "share_of_its_oxygens_on_Hf": 0.69}}, "Si_O_Si_bridges": 37, "oxygens_on_one_Si": 22, "O_O_bonds": 0}, "structure_from_the_learned_potentials": {"cell_angstrom": [10.5, 10.5, 29.0], "elements": "Si O O O O O Si Si Si O O Si O O O O Si O Si O O Si Si O O O Si O O Si O O Si Si O Si O Si O O Si Si Si O O O O O Si O O O O O O O O O Si O O O Si O Si O Si O O O Si O Hf Hf Hf O O O O O O O O O O O O Hf Hf Hf O O Hf Hf Hf O Hf Hf O Hf Hf O O O O O Hf O O O Hf Hf O Hf O O O Hf O Hf O O O O O O O O Hf O O O O O O Hf Hf Hf O Hf O O O O O Sc Sc Bi O O Sc Sc O O O Sc O Sc O O Bi O O O", "tags": "11100010111010010101100000010100011110001100100101010010101101101001010122221122211221111112112221212121112211112111221221111222221221212221112211111111111111111111", "positions_angstrom": [[8.176, 4.332, 13.917], [9.107, 5.446, 9.871], [1.585, 4.14, 12.084], [1.648, 9.165, 5.616], [3.771, 7.743, 5.238], [7.476, 1.032, 5.879], [1.174, 1.0, 16.509], [8.667, 5.42, 8.293], [6.06, 6.035, 12.684], [1.043, 4.681, 15.182], [6.781, 1.474, 16.867], [5.131, 8.196, 6.026], [0.798, 10.267, 12.721], [7.151, 5.95, 8.173], [3.136, 3.356, 7.182], [6.491, 6.905, 11.348], [9.757, 3.975, 6.27], [6.411, 7.114, 13.939], [4.71, 3.02, 7.154], [3.963, 2.968, 11.042], [1.929, 4.002, 9.574], [0.182, 9.459, 6.232], [2.316, 7.725, 5.935], [6.136, 0.165, 7.902], [9.752, 8.157, 5.895], [8.655, 4.036, 7.459], [6.038, 0.501, 6.342], [1.954, 9.563, 10.462], [9.465, 2.635, 5.465], [2.348, 3.198, 11.001], [4.958, 1.707, 6.216], [1.26, 6.576, 5.516], [10.224, 6.617, 6.08], [2.187, 7.99, 10.822], [8.489, 2.602, 18.481], [4.88, 2.026, 10.1], [9.532, 3.958, 13.017], [5.891, 5.716, 7.184], [1.317, 1.88, 8.483], [0.708, 3.971, 6.987], [5.886, 0.061, 9.488], [0.583, 4.811, 16.732], [0.189, 0.71, 8.642], [9.818, 6.382, 7.652], [0.876, 7.055, 10.41], [0.458, 9.828, 7.808], [9.933, 0.17, 5.517], [4.303, 0.502, 9.755], [9.016, 1.282, 6.233], [7.974, 8.778, 12.281], [6.062, 6.858, 6.01], [10.323, 0.35, 10.182], [9.345, 1.273, 7.854], [4.539, 5.926, 8.075], [3.473, 7.523, 9.922], [2.402, 7.455, 7.545], [4.508, 5.706, 12.698], [9.585, 5.311, 5.342], [1.116, 0.229, 11.226], [7.778, 3.158, 14.937], [4.741, 8.423, 7.596], [6.509, 9.2, 10.09], [3.404, 1.416, 14.761], [5.104, 2.772, 8.698], [6.479, 8.546, 11.594], [5.697, 9.625, 5.519], [1.774, 3.389, 8.052], [1.726, 1.717, 11.135], [5.662, 4.224, 6.584], [5.237, 9.021, 12.445], [3.788, 7.325, 8.352], [6.387, 1.394, 10.39], [4.402, 4.573, 23.322], [7.902, 9.825, 23.34], [6.152, 1.908, 22.225], [7.902, 0.793, 21.947], [2.631, 7.157, 19.953], [1.557, 3.92, 17.693], [6.154, 8.531, 23.709], [4.403, 3.32, 21.737], [7.906, 8.575, 21.754], [8.159, 8.224, 15.818], [6.202, 10.206, 14.874], [6.15, 5.72, 23.754], [6.149, 0.474, 23.761], [6.143, 1.496, 20.106], [6.854, 4.591, 17.386], [0.785, 10.328, 19.804], [1.759, 8.988, 14.032], [5.003, 8.775, 14.449], [6.057, 7.567, 20.092], [4.402, 0.792, 21.94], [10.013, 8.77, 16.622], [0.9, 3.082, 19.422], [4.402, 9.827, 23.337], [0.902, 0.794, 21.94], [0.902, 4.574, 23.327], [6.745, 9.906, 16.736], [4.404, 8.572, 21.753], [8.604, 7.599, 13.934], [7.9, 4.573, 23.325], [7.295, 9.805, 18.732], [2.652, 0.477, 23.758], [2.804, 10.041, 19.856], [3.205, 7.709, 14.848], [10.437, 4.857, 19.505], [2.654, 7.163, 22.234], [9.648, 3.281, 23.7], [10.02, 1.735, 20.172], [5.144, 5.143, 15.671], [4.302, 1.206, 19.236], [5.656, 3.163, 16.482], [9.655, 8.533, 23.71], [8.05, 0.994, 19.589], [9.644, 7.219, 20.201], [2.282, 7.895, 12.42], [7.903, 6.048, 21.942], [9.651, 1.911, 22.229], [4.735, 2.275, 14.917], [9.654, 7.164, 22.235], [2.654, 5.722, 23.755], [4.834, 10.061, 18.245], [2.383, 2.176, 13.779], [9.323, 9.887, 20.023], [2.532, 2.112, 20.074], [2.653, 3.281, 23.692], [0.897, 3.321, 21.743], [9.653, 0.476, 23.762], [2.652, 1.91, 22.223], [7.902, 3.321, 21.74], [1.054, 9.954, 15.932], [9.652, 5.721, 23.755], [0.904, 6.046, 21.941], [0.522, 8.712, 18.438], [0.902, 8.572, 21.753], [7.917, 8.156, 19.638], [0.902, 9.828, 23.336], [6.153, 7.164, 22.233], [6.151, 3.279, 23.694], [0.804, 6.748, 19.233], [8.076, 6.837, 18.086], [8.941, 10.447, 16.77], [4.403, 6.046, 21.936], [2.652, 8.534, 23.707], [0.847, 1.108, 18.112], [8.702, 2.171, 16.505], [0.737, 3.13, 14.03], [9.33, 7.737, 10.461], [10.466, 8.116, 14.639], [0.14, 1.923, 15.632], [8.479, 4.717, 18.489], [6.793, 6.418, 16.349], [9.568, 4.234, 16.875], [0.603, 6.404, 17.21], [8.427, 5.739, 14.747], [10.407, 5.101, 11.483], [3.432, 10.296, 14.315], [4.19, 8.548, 19.633], [2.703, 1.39, 16.252], [5.644, 8.11, 16.384], [3.435, 5.529, 14.514], [7.015, 4.733, 12.826], [4.5, 2.648, 17.951], [9.558, 6.69, 12.285]]}, "structure_after_r2SCAN": {"cell_angstrom": [10.5, 10.5, 29.0], "elements": "Si O O O O O Si Si Si O O Si O O O O Si O Si O O Si Si O O O Si O O Si O O Si Si O Si O Si O O Si Si Si O O O O O Si O O O O O O O O O Si O O O Si O Si O Si O O O Si O Hf Hf Hf O O O O O O O O O O O O Hf Hf Hf O O Hf Hf Hf O Hf Hf O Hf Hf O O O O O Hf O O O Hf Hf O Hf O O O Hf O Hf O O O O O O O O Hf O O O O O O Hf Hf Hf O Hf O O O O O Sc Sc Bi O O Sc Sc O O O Sc O Sc O O Bi O O O", "tags": "11100010111010010101100000010100011110001100100101010010101101101001010122221122211221111112112221212121112211112111221221111222221221212221112211111111111111111111", "positions_angstrom": [[8.412, 4.534, 13.91], [9.156, 5.44, 9.853], [1.732, 4.241, 12.041], [1.648, 9.165, 5.616], [3.771, 7.743, 5.238], [7.476, 1.032, 5.879], [1.507, 1.142, 16.427], [8.667, 5.42, 8.293], [6.337, 6.217, 12.626], [1.403, 4.835, 15.039], [7.157, 1.714, 16.849], [5.131, 8.196, 6.026], [0.974, 10.35, 12.722], [7.151, 5.95, 8.173], [3.136, 3.356, 7.182], [6.789, 7.078, 11.282], [9.757, 3.975, 6.27], [6.688, 7.321, 13.846], [4.71, 3.02, 7.154], [4.06, 3.025, 11.044], [1.98, 4.019, 9.55], [0.182, 9.459, 6.232], [2.316, 7.725, 5.935], [6.136, 0.165, 7.902], [9.752, 8.157, 5.895], [8.655, 4.036, 7.459], [6.038, 0.501, 6.342], [2.017, 9.604, 10.423], [9.465, 2.635, 5.465], [2.447, 3.249, 10.984], [4.958, 1.707, 6.216], [1.26, 6.576, 5.516], [10.224, 6.617, 6.08], [2.248, 8.031, 10.81], [8.957, 2.841, 18.377], [4.968, 2.064, 10.126], [9.755, 4.089, 13.039], [5.891, 5.716, 7.184], [1.317, 1.88, 8.483], [0.708, 3.971, 6.987], [6.006, 0.132, 9.502], [0.981, 4.941, 16.61], [0.189, 0.71, 8.642], [9.818, 6.382, 7.652], [0.96, 7.093, 10.355], [0.458, 9.828, 7.808], [9.933, 0.17, 5.517], [4.426, 0.518, 9.847], [9.016, 1.282, 6.233], [8.248, 8.964, 12.211], [6.062, 6.858, 6.01], [10.381, 0.376, 10.196], [9.345, 1.273, 7.854], [4.539, 5.926, 8.075], [3.532, 7.549, 9.918], [2.402, 7.455, 7.545], [4.785, 5.897, 12.595], [9.585, 5.311, 5.342], [1.211, 0.28, 11.21], [7.972, 3.384, 14.938], [4.741, 8.423, 7.596], [6.746, 9.321, 10.045], [3.726, 1.578, 14.668], [5.104, 2.772, 8.698], [6.74, 8.717, 11.573], [5.697, 9.625, 5.519], [1.774, 3.389, 8.052], [1.792, 1.784, 11.105], [5.662, 4.224, 6.584], [5.487, 9.2, 12.39], [3.788, 7.325, 8.352], [6.507, 1.498, 10.345], [4.826, 4.795, 23.187], [8.327, 10.047, 23.206], [6.576, 2.13, 22.091], [8.326, 1.015, 21.813], [3.061, 7.383, 19.831], [1.904, 3.945, 17.503], [6.578, 8.753, 23.575], [4.828, 3.542, 21.602], [8.33, 8.797, 21.62], [8.393, 8.514, 15.688], [6.382, 10.455, 14.856], [6.574, 5.942, 23.62], [6.573, 0.696, 23.627], [6.571, 1.721, 19.962], [7.206, 4.85, 17.347], [1.203, 10.462, 19.72], [2.016, 9.104, 14.018], [5.277, 8.961, 14.412], [6.486, 7.773, 19.942], [4.826, 1.014, 21.805], [10.253, 8.972, 16.581], [1.283, 3.231, 19.287], [4.826, 10.049, 23.202], [1.326, 1.016, 21.806], [1.326, 4.796, 23.193], [6.967, 10.156, 16.715], [4.829, 8.794, 21.619], [8.887, 7.8, 13.889], [8.325, 4.794, 23.191], [7.694, 9.998, 18.639], [3.076, 0.699, 23.623], [3.253, 10.255, 19.697], [3.503, 7.85, 14.756], [10.874, 5.034, 19.337], [3.078, 7.385, 22.1], [10.073, 3.503, 23.566], [10.423, 1.905, 20.059], [5.517, 5.344, 15.546], [4.713, 1.452, 19.128], [6.032, 3.392, 16.367], [10.079, 8.755, 23.576], [8.474, 1.195, 19.457], [10.061, 7.382, 20.068], [2.38, 7.939, 12.394], [8.327, 6.27, 21.807], [10.076, 2.133, 22.095], [5.045, 2.46, 14.854], [10.078, 7.386, 22.101], [3.078, 5.943, 23.62], [5.269, 10.322, 18.083], [2.717, 2.344, 13.671], [9.733, 10.068, 19.901], [2.947, 2.325, 19.938], [3.078, 3.503, 23.558], [1.322, 3.543, 21.609], [10.078, 0.698, 23.627], [3.076, 2.132, 22.089], [8.326, 3.543, 21.606], [1.341, 10.098, 15.86], [10.076, 5.943, 23.621], [1.328, 6.268, 21.806], [0.903, 8.864, 18.327], [1.327, 8.793, 21.619], [8.355, 8.364, 19.527], [1.326, 10.05, 23.202], [6.577, 7.385, 22.099], [6.575, 3.501, 23.56], [1.238, 6.93, 19.112], [8.595, 7.125, 17.886], [9.28, 10.684, 16.716], [4.828, 6.268, 21.802], [3.076, 8.755, 23.573], [1.212, 1.236, 18.027], [9.063, 2.368, 16.426], [1.04, 3.263, 13.952], [9.402, 7.766, 10.39], [10.737, 8.231, 14.631], [0.482, 2.073, 15.544], [8.91, 4.946, 18.348], [7.11, 6.638, 16.293], [9.927, 4.456, 16.695], [1.133, 6.498, 17.121], [8.67, 5.951, 14.712], [10.522, 5.165, 11.447], [3.686, 10.448, 14.218], [4.612, 8.741, 19.504], [3.036, 1.515, 16.157], [5.911, 8.296, 16.333], [3.759, 5.67, 14.436], [7.279, 4.911, 12.784], [4.863, 2.883, 17.834], [9.695, 6.775, 12.224]]}, "run_times": ["melt and quench of 2 cells with the learned potential PET-MAD, 64 runs (164 atoms): 3,296 to 5,388 s each on 4 vCPUs (AMD EPYC).", "r²SCAN relaxation, 126 runs (164 atoms): 92 to 1,962 s each on 16 vCPUs (AMD EPYC, Intel Xeon).", "HSE06 single point, 4 runs (164 atoms): 405 to 858 s each on 16 vCPUs (AMD EPYC, Intel Xeon)."]}